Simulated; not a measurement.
{"formula": "CsRbKSb", "space_group": "P-3m1", "property": "electric field gradients and quadrupole couplings", "method": {"name": "r²SCAN+rVV10", "program": "dft", "known_error": "In our tests on 74 crystals, 83 quadrupole couplings of various elements lay typically 10% from the measured ones, and within 25% four times in five, though small ones can be far off."}, "notes": ["The gradients are for atoms at rest. Vzz is the tensor's principal value of largest size. A coupling is the size of eQVzz/h, for the isotope's tabulated quadrupole moment Q (Stone, IAEA, INDC(NDS)-0833, 2021).", "Spin–orbit coupling is left out, which can move the gradients at and beside Sb. In our tests it moved some heavy elements' by next to nothing, and Bi's in Bi₂Se₃ by over half.", "The remaining notes are on the crystal's structure and ground state.", "Without spin–orbit coupling, a narrow gap in r²SCAN+rVV10 of a compound of Sb, Te, Hg or Tl can be too wide as well as too narrow."], "caution": "The crystal's structure or ground state is in some doubt; see the notes after the results.", "values": {"sites": {"Cs": {"Vzz_1e21_V_per_m2": -4.25, "asymmetry": 0.0, "isotope": "133Cs", "quadrupole_coupling_size_MHz": 0.352, "highest_NQR_line_MHz": 0.075}, "Rb": {"Vzz_1e21_V_per_m2": -2.29, "asymmetry": 0.0, "isotope": "87Rb", "quadrupole_coupling_size_MHz": 7.4, "highest_NQR_line_MHz": 3.7}, "K": {"Vzz_1e21_V_per_m2": 3.9, "asymmetry": 0.0, "isotope": "39K", "quadrupole_coupling_size_MHz": 5.69, "highest_NQR_line_MHz": 2.84}, "Sb": {"Vzz_1e21_V_per_m2": 1.95, "asymmetry": 0.0, "Vzz_axis": "along c (towards a neighbouring Rb)", "isotope": "121Sb", "quadrupole_coupling_size_MHz": 25.6, "highest_NQR_line_MHz": 7.68}}}, "structure": {"cell": {"a": 6.154, "c": 11.565}, "sites": [["Cs", "2d", "1/3", "2/3", 0.0863], ["Rb", "2d", "1/3", "2/3", 0.4174], ["K", "2c", 0, 0, 0.2638], ["Sb", "2d", "1/3", "2/3", 0.7416]], "relaxed_in": "r²SCAN+rVV10", "starting_structure": "a calculated one from the Open Quantum Materials Database"}, "ground_state": {"method": "r²SCAN+rVV10", "program": "dft", "energy_above_hull_meV_per_atom": 23, "magnetic_order": "none"}, "notes_on_the_results": {"notes": ["By Löwdin's projections, Sb's p orbital along the axis of Vzz holds 1.47 electrons, and the two across it 1.49 each on average. These counts move charge from anions to cations, so they compare only between sites with like neighbours, and to about 0.03 electron. In our tests an imbalance of under 0.2 electron followed the gradient poorly.", "The remaining notes are on the crystal's structure and ground state.", "Another structure of this formula, one from Alexandria in space group F-43m, lies 21 meV per atom below the crystal."]}, "run_times": {"this_property": ["r²SCAN+rVV10 single point with electric field gradients (8 atoms, 144 k-points): 29 s on 4 vCPUs (Intel Xeon).", "r²SCAN+rVV10 single point (8 atoms, 144 k-points): 29 s on 4 vCPUs (Intel Xeon).", "Together these used 3.9 vCPU-minutes."]}}